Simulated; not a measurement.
{"material": "amorphous SiO₂/largely crystalline HfO₂ with an oxide layer of 75% Al and 25% Eu", "family": "dipole layers between amorphous silica and largely crystalline hafnia", "design": {"dopant": "Eu", "codopant": "Al", "share": 75}, "added_cations_1e14_per_cm2": {"Al": 5.44, "Eu": 1.81}, "method": "Learned potentials made this structure. NEP89 quenched the two films, and PET-MAD relaxed them, and then, with every mass set to 25 u, melted the middle of the stack at 5000 K, held it at 3200 K for 4.5 ps, cooled it to 1400 K in 9 ps and then to 100 K, and relaxed it. r²SCAN in VASP at 420 eV (PAW, Γ point, dipole correction) then relaxed it for up to 12 steps, towards 0.12 eV/Å. Atoms tagged 0 stayed where the potentials put them, and those tagged 2 moved as one body. A threshold shift is the vacuum step of a blank, which is the same stack with a layer of HfO₂, less this stack's. The learned potential is poor for open 4f shells, so it melted Y in place of Eu, and only the DFT relaxation tells the two apart. There Eu is trivalent, with its 4f electrons held in the core, so their levels are left out of the gap. Our DFT code has no PAW file of Eu, Gd or Yb with 4f in the core, so VASP calculated these cells. The undoped ones are our DFT code's.", "check_against_measurements": "This method missed its check: for six elements, differences between mean shifts were 0.32 V off, where 0.25 was allowed and predicting no change gives 0.44. That supports a large change's direction, and not its size. The other quantities are unchecked. Measured with Al alone, in other stacks: +40 mV for each 10¹⁴/cm² (Suarez-Segovia et al., IEEE Electron Device Letters), and +0.12 V for 0.56 nm of its oxide (Zheng et al., IEEE Transactions on Electron Devices, 2022). No measured shift was compared for Eu.", "limits": "There is no silicon channel, gate metal or fixed charge, and the layer was put at the interface by hand. The potentials have no explicit long-range electrostatics. PET-MAD's energies favour large dipoles more than r²SCAN's do, so it probably exaggerates differences between layers. The slab's free faces can set its gap. The melt's height is fixed by an assumed volume for each oxide, which the added thickness mostly repeats.", "note": "This is one small glass. Its step scatters from glass to glass by 0.6 to 1.2 V, depending on the layer, so only the mean of many is a prediction. A state's shares are of its weight inside VASP's PAW spheres, and another division would give other shares.", "zero_of_the_shifts": "The blank only adds HfO₂ to HfO₂, which should shift nothing, yet its vacuum step lies 0.26 ± 0.05 V from that of the stack with no layer, for an unknown cause. So the zero of these shifts is unsure by about that much, and those from the blank were mostly more negative than the measured ones.", "threshold_shift_of_all_cells_V": {"mean": 0.061, "standard_error": 0.088, "cells": 125, "mean_from_the_stack_with_no_layer": 0.329}, "r2SCAN": {"vacuum_step_hafnia_less_silica_eV": -2.65, "slab_gap_eV": 2.992, "highest_filled_state_shares": {"O": 0.95, "Si": 0.01, "Hf": 0.01, "Al": 0.0, "Eu": 0.03}, "lowest_empty_state_shares": {"O": 0.13, "Si": 0.0, "Hf": 0.87, "Al": 0.0, "Eu": 0.0}, "threshold_shift_V": 1.883, "largest_force_left_eV_per_angstrom": 0.078, "dopants": {"Al": {"effective_coordination_number": 4.09, "oxygen_bond_angstrom": 1.794, "share_of_its_oxygens_on_Si": 0.5, "share_of_its_oxygens_on_Hf": 0.55}, "Eu": {"effective_coordination_number": 5.2, "oxygen_bond_angstrom": 2.319, "share_of_its_oxygens_on_Si": 0.64, "share_of_its_oxygens_on_Hf": 0.55}}, "Si_O_Si_bridges": 38, "oxygens_on_one_Si": 20, "O_O_bonds": 0}, "structure_from_the_learned_potentials": {"cell_angstrom": [10.5, 10.5, 29.0], "elements": "O Si Si O O Si Si O O Si O O O O O O Si Si O O O O O Si O O O O O Si O O Si Si Si O O O O O Si O Si O O Si O Si O O O O O O Si Si Si O Si O Si O O O O O Si Si Si O O O O O Hf O O O O O Hf O Hf O Hf O O O O Hf O O O O O Hf O Hf Hf O Hf O O Hf Hf O O O O Hf O O Hf O O Hf Hf O Hf Hf O Hf Hf O O O Hf O O O O Hf O Hf O O Hf Hf O O O O O O O Al Eu Al O O O O Eu O Al O O Al O O O O Al Al", "tags": "10001001011011011111001100001111101001110010110010011001110010110010011122221221212122121122222112222121121211221221121211111121211221122211111111111111111111111111", "positions_angstrom": [[10.49, 4.027, 10.119], [0.858, 0.258, 6.657], [0.683, 7.931, 6.309], [0.767, 7.976, 7.94], [4.291, 3.932, 12.188], [5.648, 7.048, 6.564], [1.409, 3.101, 6.722], [9.651, 8.135, 13.148], [6.904, 7.275, 5.512], [3.386, 1.79, 14.399], [9.504, 0.101, 12.118], [8.52, 2.298, 8.185], [2.402, 2.887, 10.622], [5.732, 8.914, 17.743], [2.857, 6.079, 8.029], [4.276, 0.528, 13.995], [5.224, 6.361, 15.504], [3.451, 2.571, 11.771], [8.37, 8.585, 10.751], [1.884, 8.195, 9.938], [10.346, 3.455, 6.464], [1.143, 9.414, 5.775], [0.588, 3.877, 15.25], [8.877, 10.142, 10.663], [4.306, 6.373, 5.908], [8.108, 4.556, 6.963], [7.948, 8.412, 7.596], [8.141, 2.042, 5.712], [7.923, 0.852, 10.079], [7.831, 2.527, 9.651], [8.733, 6.034, 11.716], [9.618, 3.833, 13.074], [5.376, 8.22, 10.661], [8.178, 8.204, 5.976], [5.454, 9.233, 16.102], [1.36, 10.481, 8.18], [1.685, 6.778, 5.781], [2.521, 2.195, 13.073], [6.127, 9.204, 9.547], [10.254, 10.349, 14.621], [8.206, 0.493, 6.265], [6.148, 6.028, 7.712], [4.978, 4.128, 13.635], [6.993, 0.261, 7.36], [10.096, 0.881, 17.167], [10.326, 9.651, 13.177], [1.627, 2.932, 8.309], [8.802, 3.104, 6.788], [10.184, 9.867, 9.78], [5.395, 8.51, 7.293], [6.852, 3.969, 9.214], [8.237, 3.081, 11.138], [4.187, 7.301, 10.028], [9.749, 0.4, 6.779], [2.838, 5.842, 6.435], [1.545, 3.881, 9.727], [8.0, 6.995, 10.627], [6.448, 7.036, 11.108], [6.639, 9.308, 8.028], [1.596, 1.596, 6.089], [10.447, 4.806, 14.124], [2.412, 4.269, 6.149], [5.112, 9.147, 11.921], [4.487, 1.421, 11.383], [9.667, 7.594, 5.786], [8.064, 9.692, 5.27], [2.727, 6.787, 9.525], [0.899, 9.18, 9.03], [7.376, 5.182, 8.28], [8.252, 6.217, 9.211], [4.722, 5.68, 14.124], [2.106, 5.41, 10.153], [4.576, 6.487, 21.918], [4.246, 8.236, 23.729], [3.098, 9.987, 23.303], [7.055, 4.737, 23.683], [2.345, 1.444, 15.622], [9.5, 8.24, 23.726], [7.098, 9.99, 21.723], [8.54, 0.967, 19.847], [0.434, 1.237, 22.197], [1.067, 7.585, 15.244], [5.691, 4.736, 22.204], [8.793, 3.425, 17.827], [3.101, 2.986, 23.301], [1.803, 4.742, 23.679], [3.222, 1.852, 19.655], [7.104, 6.481, 21.721], [5.743, 0.969, 20.012], [9.955, 10.133, 18.898], [4.574, 2.987, 21.91], [4.572, 9.99, 21.918], [9.825, 6.49, 21.913], [1.802, 1.237, 23.669], [9.499, 4.742, 23.73], [2.474, 10.084, 19.751], [3.255, 8.296, 19.478], [8.354, 6.487, 23.306], [5.689, 1.239, 22.208], [9.497, 1.233, 23.725], [8.352, 2.988, 23.311], [5.863, 7.837, 15.138], [1.848, 2.991, 21.717], [8.104, 2.91, 19.833], [8.558, 10.378, 15.921], [7.104, 2.987, 21.725], [6.565, 10.297, 15.62], [9.824, 2.991, 21.921], [2.13, 0.065, 17.896], [10.271, 2.742, 16.66], [9.818, 9.987, 21.908], [7.058, 8.237, 23.675], [1.748, 6.38, 19.514], [1.848, 9.984, 21.716], [1.853, 6.486, 21.716], [7.906, 6.748, 19.781], [7.267, 4.796, 17.564], [4.243, 1.241, 23.729], [4.695, 7.199, 18.612], [3.101, 6.486, 23.304], [0.724, 1.16, 20.057], [7.907, 2.41, 13.348], [6.928, 9.885, 19.419], [6.258, 5.909, 18.909], [3.497, 5.688, 19.231], [0.78, 8.725, 19.938], [0.439, 4.741, 22.202], [6.588, 3.844, 13.565], [1.805, 8.239, 23.673], [8.555, 8.338, 15.565], [6.362, 3.288, 18.912], [8.352, 9.986, 23.305], [7.055, 1.241, 23.684], [10.075, 7.166, 16.566], [4.437, 1.996, 17.367], [4.245, 4.733, 23.724], [0.438, 8.24, 22.198], [5.687, 8.238, 22.205], [8.651, 1.993, 15.193], [6.852, 0.903, 12.87], [8.496, 4.843, 20.095], [10.481, 8.96, 17.294], [8.624, 8.628, 19.744], [0.81, 6.304, 17.847], [6.041, 8.129, 20.117], [2.742, 1.697, 17.36], [7.868, 7.104, 13.993], [1.653, 2.82, 19.771], [4.302, 3.122, 14.718], [8.075, 10.144, 17.836], [1.43, 2.826, 17.925], [8.502, 6.348, 17.816], [1.766, 9.644, 15.818], [9.369, 5.791, 14.93], [5.206, 0.298, 12.528], [1.36, 9.099, 13.011], [3.87, 9.309, 16.001], [4.909, 2.162, 18.985], [4.292, 6.526, 16.77], [0.962, 4.546, 20.112], [0.862, 5.743, 13.17], [6.556, 5.453, 15.866], [9.421, 4.421, 11.404], [0.836, 7.441, 13.519]]}, "structure_after_r2SCAN": {"cell_angstrom": [10.5, 10.5, 29.0], "elements": "O Si Si O O Si Si O O Si O O O O O O Si Si O O O O O Si O O O O O Si O O Si Si Si O O O O O Si O Si O O Si O Si O O O O O O Si Si Si O Si O Si O O O O O Si Si Si O O O O O Hf O O O O O Hf O Hf O Hf O O O O Hf O O O O O Hf O Hf Hf O Hf O O Hf Hf O O O O Hf O O Hf O O Hf Hf O Hf Hf O Hf Hf O O O Hf O O O O Hf O Hf O O Hf Hf O O O O O O O Al Eu Al O O O O Eu O Al O O Al O O O O Al Al", "tags": "10001001011011011111001100001111101001110010110010011001110010110010011122221221212122121122222112222121121211221221121211111121211221122211111111111111111111111111", "positions_angstrom": [[10.433, 3.968, 10.137], [0.858, 0.258, 6.657], [0.683, 7.931, 6.309], [0.767, 7.976, 7.94], [4.258, 3.848, 12.259], [5.648, 7.048, 6.564], [1.409, 3.101, 6.722], [9.61, 8.022, 13.176], [6.904, 7.275, 5.512], [3.316, 1.704, 14.434], [9.468, 0.014, 12.152], [8.52, 2.298, 8.185], [2.342, 2.884, 10.667], [5.751, 8.779, 17.821], [2.857, 6.079, 8.029], [4.188, 0.434, 14.016], [5.217, 6.238, 15.593], [3.376, 2.522, 11.81], [8.374, 8.542, 10.743], [1.88, 8.185, 9.937], [10.346, 3.455, 6.464], [1.143, 9.414, 5.775], [0.553, 3.711, 15.284], [8.868, 10.105, 10.663], [4.306, 6.373, 5.908], [8.108, 4.556, 6.963], [7.948, 8.412, 7.596], [8.141, 2.042, 5.712], [7.929, 0.817, 10.068], [7.816, 2.508, 9.647], [8.694, 5.96, 11.728], [9.555, 3.734, 13.107], [5.351, 8.18, 10.659], [8.178, 8.204, 5.976], [5.471, 9.108, 16.18], [1.36, 10.481, 8.18], [1.685, 6.778, 5.781], [2.447, 2.145, 13.121], [6.12, 9.162, 9.55], [10.192, 10.201, 14.65], [8.206, 0.493, 6.265], [6.148, 6.028, 7.712], [4.956, 4.015, 13.701], [6.993, 0.261, 7.36], [10.074, 0.714, 17.207], [10.289, 9.536, 13.188], [1.627, 2.932, 8.309], [8.802, 3.104, 6.788], [10.193, 9.849, 9.803], [5.395, 8.51, 7.293], [6.852, 3.969, 9.214], [8.178, 3.018, 11.17], [4.172, 7.242, 10.042], [9.749, 0.4, 6.779], [2.838, 5.842, 6.435], [1.494, 3.856, 9.735], [7.99, 6.957, 10.639], [6.442, 7.017, 11.13], [6.639, 9.308, 8.028], [1.596, 1.596, 6.089], [10.421, 4.658, 14.166], [2.412, 4.269, 6.149], [5.054, 9.097, 11.922], [4.384, 1.35, 11.415], [9.667, 7.594, 5.786], [8.064, 9.692, 5.27], [2.702, 6.766, 9.522], [0.899, 9.18, 9.03], [7.376, 5.182, 8.28], [8.254, 6.206, 9.216], [4.727, 5.566, 14.208], [2.034, 5.398, 10.134], [4.581, 6.338, 21.962], [4.251, 8.087, 23.773], [3.102, 9.838, 23.347], [7.06, 4.588, 23.726], [2.285, 1.352, 15.667], [9.504, 8.091, 23.77], [7.103, 9.841, 21.767], [8.527, 0.813, 19.886], [0.439, 1.088, 22.24], [1.011, 7.416, 15.272], [5.696, 4.587, 22.248], [8.76, 3.25, 17.863], [3.106, 2.838, 23.344], [1.808, 4.593, 23.723], [3.206, 1.697, 19.74], [7.108, 6.332, 21.765], [5.737, 0.816, 20.064], [9.958, 9.953, 18.931], [4.579, 2.838, 21.954], [4.577, 9.841, 21.962], [9.83, 6.342, 21.957], [1.806, 1.088, 23.713], [9.503, 4.593, 23.773], [2.469, 9.971, 19.804], [3.284, 8.212, 19.539], [8.359, 6.338, 23.35], [5.694, 1.09, 22.251], [9.501, 1.084, 23.768], [8.357, 2.839, 23.355], [5.85, 7.715, 15.225], [1.853, 2.842, 21.76], [8.083, 2.745, 19.858], [8.557, 10.208, 15.977], [7.109, 2.839, 21.768], [6.578, 10.167, 15.68], [9.829, 2.842, 21.964], [2.084, -0.067, 17.964], [10.213, 2.559, 16.662], [9.823, 9.838, 21.952], [7.062, 8.088, 23.718], [1.75, 6.261, 19.574], [1.853, 9.835, 21.76], [1.858, 6.338, 21.76], [7.913, 6.592, 19.829], [7.264, 4.652, 17.637], [4.248, 1.093, 23.772], [4.706, 7.083, 18.696], [3.105, 6.337, 23.348], [0.711, 1.007, 20.126], [7.878, 2.296, 13.37], [6.947, 9.736, 19.476], [6.27, 5.786, 18.96], [3.51, 5.59, 19.313], [0.79, 8.55, 20.002], [0.444, 4.592, 22.246], [6.567, 3.726, 13.641], [1.81, 8.09, 23.717], [8.54, 8.174, 15.625], [6.331, 3.147, 18.974], [8.357, 9.837, 23.349], [7.059, 1.092, 23.728], [10.054, 7.013, 16.608], [4.381, 1.841, 17.437], [4.25, 4.584, 23.767], [0.443, 8.092, 22.242], [5.691, 8.089, 22.248], [8.646, 1.85, 15.216], [6.773, 0.84, 12.891], [8.465, 4.675, 20.128], [10.462, 8.793, 17.352], [8.624, 8.469, 19.813], [0.82, 6.22, 17.914], [6.046, 7.99, 20.186], [2.684, 1.567, 17.399], [7.806, 6.924, 13.994], [1.628, 2.674, 19.816], [4.255, 3.016, 14.776], [8.089, 9.957, 17.897], [1.368, 2.667, 17.988], [8.526, 6.172, 17.882], [1.755, 9.501, 15.831], [9.355, 5.637, 15.003], [5.13, 0.234, 12.542], [1.326, 8.968, 13.058], [3.89, 9.22, 16.092], [4.887, 2.008, 19.044], [4.293, 6.412, 16.865], [0.969, 4.416, 20.167], [0.821, 5.61, 13.212], [6.552, 5.331, 15.96], [9.372, 4.342, 11.436], [0.785, 7.311, 13.542]]}, "run_times": ["melt and quench of 2 cells with the learned potential PET-MAD, 64 runs (164 atoms): 3,118 to 6,490 s each on 4 vCPUs (AMD EPYC).", "r²SCAN relaxation in VASP, 128 runs (164 atoms): 824 to 10,440 s each on 16 vCPUs (AMD EPYC, Intel Xeon).", "HSE06 single point in VASP, 4 runs (164 atoms): 1,146 to 2,116 s each on 16 vCPUs (AMD EPYC)."]}